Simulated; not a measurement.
{"material": "P6/mmm SrAg₅(10-10) on Pmmn CuTe(001)", "family": "joints between two conductors", "design": {"substrate": "CuTe", "film": "SrAg5", "fit": 1}, "method": "One abrupt interface between two stoichiometric slabs in vacuum, at 0 K, with the film strained to the substrate. Each crystal was relaxed beforehand in r²SCAN+rVV10 in VASP. The learned potential PET-MAD ranked its faces and endings, and with D3 chose the arrangement, and but for a ferromagnet set the film's thinning and inner displacements and each slab's far face, which DFT holds as they are. r²SCAN+rVV10 in our DFT code (PAW, 480 eV, dipole correction) relaxed up to 6 Å on each side of the interface, and the same atoms of each slab alone, for up to three pairs of endings. The values are those of the pair with the highest work of separation less what its two cuts cost in the potential.", "check_against_measurements": {"summary": "The works were compared with published values for 30 pairs. The 6 pairs of solid elements, whose values rest on estimated surface energies, were 0.27 J/m² off (root mean square), but the 24 of a metal on a carbide, nitride or boride, mostly measured as liquid drops and then raised by 28% (the median by which the solid metals' calculated surface energies exceed their liquids' measured surface tensions), were 1.3 J/m² too high on average, and their differences hardly beat predicting none (1.15 against 1.26 J/m²). The work functions of 41 faces, nearly all of elements, were 0.31 eV off, and 0.11 eV too low on average. Works between other compounds, and the distance, are unchecked. About a fifth of the library was added after this comparison: most of its magnets, ordered alloys and semimetals, every crystal of over 24 atoms, and those with Pr, Nd or a noble gas.", "properties": {"work of separation": {"bar": "missed, with an error in a change of 1.18 J/m², against a bar of 0.45 and 1.44 for predicting no change", "least_change_taken_as_resolved": "1.45 J/m²"}, "contact potential": {"bar": "missed, with an error in a change of 0.41 eV, against a bar of 0.30 and 0.82 for predicting no change", "least_change_taken_as_resolved": "0.45 eV"}}}, "warnings": ["Nothing tests whether the two crystals would react, or whether this interface could be grown. Other faces, endings or oxygen contents can give very different values."], "caution": "Some of these results are doubtful; see the notes after them.", "substrate": {"formula": "CuTe", "space_group": "Pmmn", "lattice_lengths_A": [3.195, 3.984, 7.101], "face": "(001)", "cells_in_the_ending": 1, "outer_planes_before_relaxing": "Te, Cu at 1.7 Å, Cu at 2.2 Å", "bare_work_function_eV": 4.67}, "film": {"formula": "SrAg5", "space_group": "P6/mmm", "lattice_lengths_A": [5.697, 5.697, 4.548], "face": "(10-10)", "cells_in_the_ending": 1, "outer_planes_before_relaxing": "SrAg, Ag at 1.6 Å, Ag₂ at 2.5 Å", "bare_work_function_eV": 3.09}, "fit": "3 cells of SrAg₅(10-10) on 6 of CuTe(001), with [1-21-3] along [210], in 76.4 Å² and 102 atoms; the film is strained by +3.3% and −4.9% in the plane and +1.5% along its normal", "values": {"work_of_separation_J_per_m2": 1.09, "shortest_distance_across_A": 2.82, "contact_potential_eV": -1.58}, "standard_errors": {}, "definitions": {"work_of_separation_J_per_m2": "The energy to part the interface into two relaxed slabs, with the film still strained.", "shortest_distance_across_A": "The shortest distance between an atom of the substrate and one of the film.", "contact_potential_eV": "The film's work function less the substrate's, on the bare faces that join."}, "search": ["the learned potential PET-MAD, with D3's dispersion, relaxed 32 placings of 2 pairs of endings, and has a work of separation of 1.29 J/m² for this one", "CuTe ends, before relaxing and in one cell of its face, in Te, Cu at 1.7 Å, Cu at 2.2 Å", "SrAg₅ ends, before relaxing and in one cell of its face, in SrAg, Ag at 1.6 Å, Ag₂ at 2.5 Å"], "other_endings": ["in the same DFT with SrAg₅ ending in Ag, Ag₂ at 0.8 Å, Ag at 1.6 Å, which ranks 0.37 J/m² behind: contact potential −0.53 eV and work of separation 0.71 J/m²"], "bonding": "shortest distance across 2.82 Å (Ag–Te, the film's atom first); contacts within 1.17 times their covalent radii and 0.7 Å of both atoms' shortest: Ag–Te 5.2 per nm² at 2.82–2.89 Å, Sr–Te 9.2 per nm² at 3.08–3.57 Å", "structure": {"cell_A": [[6.39, 3.984, 0.0], [-6.39, 7.969, 0.0], [0.0, 0.0, 40.32]], "symbols": "Te Cu Cu Te Te Cu Cu Te Te Cu Cu Te Te Cu Cu Te Te Cu Cu Te Te Cu Cu Te Te Cu Cu Te Te Cu Cu Te Te Cu Cu Te Te Cu Cu Te Te Cu Cu Te Te Cu Cu Te Ag Ag Ag Ag Sr Ag Ag Ag Ag Ag Sr Ag Ag Ag Ag Ag Sr Ag Ag Ag Ag Ag Sr Ag Ag Ag Ag Ag Sr Ag Ag Ag Ag Ag Sr Ag Ag Ag Ag Ag Sr Ag Ag Ag Ag Ag Sr Ag Ag Ag Ag Ag Sr Ag", "substrate_atoms": 48, "positions_from_the_learned_potential_A": [[-1.6, 3.97, 6.99], [-1.6, 5.96, 8.65], [3.2, 7.96, 9.17], [-3.2, 5.97, 10.83], [-1.56, 3.87, 13.85], [-1.59, 5.98, 15.28], [3.14, 7.89, 15.9], [-3.05, 5.78, 17.59], [-1.6, 7.96, 6.99], [-1.6, 9.95, 8.65], [-3.19, 7.96, 9.17], [-3.2, 9.95, 10.83], [-1.62, 8.09, 13.87], [-1.54, 9.97, 15.67], [-3.11, 7.93, 16.06], [-3.11, 9.78, 17.94], [-4.79, 7.96, 6.99], [1.6, 1.98, 8.65], [0.01, 11.94, 9.17], [-0.0, 1.98, 10.83], [-4.83, 8.08, 14.01], [1.65, 1.99, 15.79], [-0.03, 0.09, 16.21], [-0.05, 2.2, 17.87], [1.6, 3.97, 6.99], [1.6, 5.96, 8.65], [0.01, 3.98, 9.17], [-0.0, 5.97, 10.83], [1.69, 3.88, 14.0], [1.55, 5.96, 15.43], [-0.05, 4.01, 16.0], [-0.12, 6.13, 17.54], [1.6, 7.96, 6.99], [1.6, 9.95, 8.65], [0.01, 7.96, 9.17], [-0.0, 9.95, 10.83], [1.59, 7.98, 13.79], [-4.71, 6.0, 15.45], [0.07, 8.06, 15.92], [0.21, 10.0, 17.8], [4.79, 3.97, 6.99], [4.79, 5.96, 8.65], [3.2, 3.98, 9.17], [3.19, 5.97, 10.83], [4.81, 3.98, 14.03], [4.73, 5.98, 15.64], [3.26, 3.92, 16.21], [3.01, 5.97, 17.8], [0.52, 5.5, 33.33], [-1.1, 7.46, 32.51], [0.01, 10.19, 32.51], [1.59, 8.16, 31.84], [0.52, 5.5, 30.13], [-0.54, 8.82, 30.12], [1.59, 8.16, 28.5], [-0.01, 10.15, 27.65], [-1.07, 7.49, 27.65], [-3.73, 6.83, 26.79], [1.59, 8.16, 25.14], [-1.6, 6.16, 25.14], [0.53, 5.55, 23.59], [-1.09, 7.49, 22.61], [0.01, 10.17, 22.64], [1.62, 8.2, 21.88], [0.69, 5.39, 20.43], [-0.55, 8.73, 20.18], [-3.74, 6.83, 33.33], [1.03, 0.81, 32.51], [2.14, 3.55, 32.51], [-2.67, 9.49, 31.84], [-3.74, 6.83, 30.13], [1.59, 2.18, 30.12], [-2.67, 9.49, 28.5], [2.12, 3.51, 27.65], [1.06, 0.85, 27.65], [4.79, 4.17, 26.79], [-2.67, 9.49, 25.14], [-5.86, 7.49, 25.14], [-3.73, 6.78, 23.55], [1.09, 0.85, 22.7], [2.06, 3.51, 22.71], [-2.62, 9.6, 21.89], [-3.83, 7.0, 20.33], [1.58, 2.19, 20.22], [4.78, 4.17, 33.33], [3.16, 6.13, 32.51], [-2.12, 4.88, 32.51], [-0.54, 2.85, 31.84], [4.78, 4.18, 30.13], [-2.67, 3.51, 30.12], [-0.54, 2.85, 28.5], [-2.14, 4.84, 27.65], [3.19, 6.17, 27.65], [0.53, 5.5, 26.79], [-0.54, 2.85, 25.14], [2.66, 4.84, 25.14], [4.78, 4.18, 23.45], [3.16, 6.16, 22.64], [-2.09, 4.85, 22.56], [-0.62, 2.71, 21.83], [4.79, 4.08, 19.86], [-2.69, 3.59, 20.09]], "relaxed_positions_A": [[-1.6, 3.97, 6.99], [-1.6, 5.96, 8.65], [3.2, 7.96, 9.17], [-3.2, 5.97, 10.83], [-1.56, 3.87, 13.91], [-1.64, 5.97, 15.31], [3.11, 7.89, 15.93], [-3.06, 5.78, 17.61], [-1.6, 7.96, 6.99], [-1.6, 9.95, 8.65], [-3.19, 7.96, 9.17], [-3.2, 9.95, 10.83], [-1.63, 8.1, 13.94], [-1.53, 9.97, 15.73], [-3.14, 7.95, 16.12], [-3.09, 9.77, 18.02], [-4.79, 7.96, 6.99], [1.6, 1.98, 8.65], [0.01, 11.94, 9.17], [-0.0, 1.98, 10.83], [-4.83, 8.1, 14.08], [1.63, 2.0, 15.88], [-0.03, 0.1, 16.27], [-0.08, 2.22, 17.96], [1.6, 3.97, 6.99], [1.6, 5.96, 8.65], [0.01, 3.98, 9.17], [-0.0, 5.97, 10.83], [1.67, 3.85, 14.06], [1.59, 5.97, 15.43], [-0.04, 4.01, 16.06], [-0.1, 6.14, 17.55], [1.6, 7.96, 6.99], [1.6, 9.95, 8.65], [0.01, 7.96, 9.17], [-0.0, 9.95, 10.83], [1.59, 7.98, 13.81], [-4.71, 5.99, 15.44], [0.1, 8.08, 15.95], [0.22, 10.01, 17.85], [4.79, 3.97, 6.99], [4.79, 5.96, 8.65], [3.2, 3.98, 9.17], [3.19, 5.97, 10.83], [4.81, 3.98, 14.11], [4.71, 5.98, 15.69], [3.25, 3.91, 16.28], [3.0, 5.97, 17.86], [0.5, 5.5, 33.36], [-1.11, 7.45, 32.54], [-0.0, 10.19, 32.54], [1.57, 8.16, 31.87], [0.51, 5.5, 30.16], [-0.56, 8.82, 30.15], [1.58, 8.15, 28.53], [-0.02, 10.15, 27.68], [-1.09, 7.49, 27.68], [-3.75, 6.83, 26.82], [1.58, 8.16, 25.17], [-1.62, 6.16, 25.17], [0.51, 5.54, 23.62], [-1.09, 7.49, 22.64], [-0.01, 10.16, 22.66], [1.6, 8.19, 21.88], [0.61, 5.37, 20.44], [-0.59, 8.69, 20.21], [-3.76, 6.83, 33.36], [1.02, 0.81, 32.54], [2.13, 3.55, 32.54], [-2.69, 9.49, 31.87], [-3.75, 6.83, 30.16], [1.57, 2.18, 30.15], [-2.68, 9.48, 28.53], [2.11, 3.51, 27.68], [1.04, 0.85, 27.68], [4.77, 4.17, 26.82], [-2.68, 9.48, 25.17], [-5.88, 7.49, 25.17], [-3.75, 6.78, 23.58], [1.09, 0.84, 22.73], [2.05, 3.51, 22.74], [-2.64, 9.58, 21.94], [-3.81, 7.01, 20.35], [1.58, 2.2, 20.28], [4.76, 4.17, 33.36], [3.15, 6.12, 32.54], [-2.13, 4.88, 32.54], [-0.56, 2.85, 31.87], [4.77, 4.17, 30.16], [-2.69, 3.51, 30.15], [-0.55, 2.84, 28.53], [-2.15, 4.83, 27.68], [3.17, 6.16, 27.68], [0.51, 5.5, 26.82], [-0.55, 2.84, 25.17], [2.64, 4.83, 25.17], [4.77, 4.18, 23.47], [3.15, 6.17, 22.66], [-2.12, 4.84, 22.61], [-0.63, 2.71, 21.89], [4.78, 4.08, 19.95], [-2.67, 3.6, 20.15]], "largest_force_eV_per_A": 0.019}, "notes_on_the_results": {"known_limit": "Where a line on other endings gives only their values, their warnings weren't printed. Such an ending may have a field, charge in its bands, next to no gap or rearranged atoms, as about half of those in a test of junctions did. "}, "run_times": ["structure search with the learned potential PET-MAD and D3 (102 atoms): 128 s on 16 vCPUs (AMD EPYC).", "r²SCAN+rVV10 relaxation of a slab in our DFT code, 5 runs (48 to 102 atoms): 35 to 511 s each on 16 vCPUs (AMD EPYC, Intel Xeon).", "r²SCAN+rVV10 single point of a slab in our DFT code, 5 runs (48 to 102 atoms): 47 to 325 s each on 16 vCPUs (AMD EPYC, Intel Xeon)."]}